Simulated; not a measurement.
{"formula": "BaCo2(P2O7)2", "space_group": "P-1", "property": "altermagnetism and spin splitting", "method": {"name": "r²SCAN+U (U = 2.3 eV on Co)", "program": "dft", "known_error": "Its classing of a given order agreed with a second analysis for all 137 antiferromagnets in our tests, so it is as sure as the calculated order and structure."}, "notes": ["These values belong to the calculated collinear order, which may well not be the real one, and another order would have others.", "In the calculated order, spins are opposed in all of the Co–Co pairs at 4.79 Å and in none at 5.04 Å. The real crystal's pattern can be another.", "The remaining notes are on the crystal's structure and ground state.", "In our tests on oxides, the gap in r²SCAN with a U missed measured ones by 0.5 eV on average, and was about as often too wide as too narrow.", "r²SCAN+U can choose the wrong magnetic order, or give one to a crystal that really has none."], "structure": {"cell": {"a": 6.124, "b": 6.25, "c": 7.849, "alpha": 96.1, "beta": 102.14, "gamma": 105.28}, "sites": [["Ba", "1a", 0, 0, 0], ["Co", "2i", 0.379, 0.6907, 0.2278], ["P", "2i", 0.1824, 0.4655, 0.8083], ["P", "2i", 0.4841, 0.2468, 0.3349], ["O", "2i", 0.0659, 0.6843, 0.2652], ["O", "2i", 0.2141, 0.6436, 0.9671], ["O", "2i", 0.2565, 0.5991, 0.6564], ["O", "2i", 0.3113, 0.3624, 0.2421], ["O", "2i", 0.3369, 0.3107, 0.8478], ["O", "2i", 0.4361, 0.0222, 0.2176], ["O", "2i", 0.475, 0.232, 0.5234]], "relaxed_in": "r²SCAN+U (U = 2.3 eV on Co)", "starting_structure": "a guess, made by putting other elements into another crystal's structure, and relaxing or resizing it with learned potentials"}, "values": {"is_altermagnet": false, "largest_spin_moment_within_a_sphere_μB": 3.08}, "ground_state": {"method": "r²SCAN+U", "program": "dft", "energy_above_hull_meV_per_atom": 13, "magnetic_order": "antiferromagnetic", "kind_of_order_is_decided_in_this_method": false}, "notes_on_the_results": {"notes": ["It isn't an altermagnet, since a translation takes one spin's atoms to the other's, which makes the two spins' bands the same at every k-point. None of the orders that were searched is one."]}}